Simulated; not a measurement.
{"formula": "Ag2ZnSiS4", "space_group": "Pc", "property": "electronic permittivity and Born charges", "method": {"name": "HSE06 perturbation theory, with the ions held, on the structure from r²SCAN", "program": "dft", "known_error": "In our tests of HSE06 on 19 crystals without moments, the electronic permittivity was typically 2% from the measured one, and at worst 35% too low."}, "notes": ["The indices and the reflectance, at normal incidence, hold well below the gap and above the vibrations, and the polarisability is by Clausius and Mossotti's relation. A single permittivity is a mean over directions, and the single index and the reflectance follow from the mean electronic permittivity. The principal indices are listed lowest first, and the birefringence is their spread.", "Tensors have x along a and y in the plane of a and b, and a Born tensor is that of the atom at its site's listed position, with a row for each direction of the field. An element's sites are numbered in the structure's order.", "The structure's stability wasn't tested in HSE06.", "The remaining notes are on the crystal's structure and ground state.", "r²SCAN puts Cu's and Ag's filled d levels too high, so such a compound's gap is typically 0.6 to 1.1 eV too narrow, and can close."], "structure": {"cell": {"a": 6.427, "b": 6.551, "c": 10.162, "beta": 128.79}, "sites": [["Ag", "2a", 0, 0.1533, 0], ["Ag", "2a", 0.2337, 0.3202, 0.7472], ["Zn", "2a", 0.7421, 0.3143, 0.2419], ["Si", "2a", 0.4978, 0.1838, 0.4949], ["S", "2a", 0.1528, 0.1996, 0.4813], ["S", "2a", 0.4096, 0.3156, 0.2731], ["S", "2a", 0.6123, 0.1267, 0.0072], ["S", "2a", 0.8165, 0.3403, 0.7187]], "relaxed_in": "r²SCAN", "starting_structure": "a calculated one from the Materials Project"}, "values": {"electronic_permittivity": 5.42, "refractive_index": 2.33, "principal_refractive_indices": [2.299, 2.329, 2.357], "birefringence": 0.059, "reflectance_below_the_gap": 0.159, "electronic_polarisability_Å3_per_formula_unit": 23.7, "electronic_permittivity_tensor": [[5.56, 0, 0.01], [0, 5.28, 0], [0.01, 0, 5.43]], "born_charges_e": [{"site": "Ag1", "mean": 1.07, "tensor": [[1.09, -0.06, -0.03], [-0.03, 0.9, -0.04], [0.02, -0.06, 1.22]]}, {"site": "Ag2", "mean": 1.03, "tensor": [[1.07, 0, 0], [0.03, 1.04, -0.04], [0.01, -0.04, 0.97]]}, {"site": "Zn", "mean": 2.17, "tensor": [[2.24, -0.08, 0.15], [0, 2.25, 0.15], [-0.13, -0.09, 2.02]]}, {"site": "Si", "mean": 2.93, "tensor": [[3.08, -0.04, -0.01], [-0.05, 2.75, 0.1], [0.05, -0.03, 2.96]]}, {"site": "S1", "mean": -1.82, "tensor": [[-2.78, 0.14, -0.37], [0.11, -1.2, 0.12], [-0.35, 0.19, -1.49]]}, {"site": "S2", "mean": -1.81, "tensor": [[-1.97, -0.15, 0.53], [-0.18, -1.35, 0.37], [0.57, 0.47, -2.12]]}, {"site": "S3", "mean": -1.77, "tensor": [[-1.39, -0.27, 0.05], [-0.27, -2.45, -0.31], [0.09, -0.3, -1.46]]}, {"site": "S4", "mean": -1.8, "tensor": [[-1.34, -0.03, -0.31], [-0.02, -1.95, -0.51], [-0.28, -0.64, -2.1]]}]}, "ground_state": {"method": "r²SCAN", "program": "dft", "energy_above_hull_meV_per_atom": 0, "magnetic_order": "none"}, "notes_on_the_results": {"notes": ["The field's k-mesh was a little too coarse. So the response is corrected by two thirds of the change that r²SCAN shows from that mesh to a converged one, since HSE06's electronic permittivity changed by about that share in our tests. Uncorrected, its mean is 5.31."]}, "run_times": {"this_property": ["HSE06 single point (16 atoms, 18 k-points): 74 s on 16 vCPUs (AMD EPYC).", "HSE06 DFPT permittivity and Born charges with their ground state (16 atoms, 18 k-points): 8.3 min on 16 vCPUs (AMD EPYC).", "r²SCAN DFPT permittivity and Born charges with their ground state, 2 runs (16 atoms): 51 s (18 k-points) and 3.6 min (48 k-points, 384-point k-mesh for the field's response in a reduced basis) on 16 vCPUs.", "Together these used 3.8 vCPU-hours."]}}